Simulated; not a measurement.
{"step": "Si–H → bare Si + H on a nearby anion, in a cell of charge +1", "site": "a dangling bond on Si, backed by three Si", "place": "0.7 Å into the Si from interface 2, Si(001) under SiO₂", "stack": "SiO₂ on Si(001)", "series": ["H that leaves one passivated site, to end on a nearby anion (at H137, a dangling bond on Si, backed by three Si) in a stack of SiO₂ on Si(001), by the charge"], "model": "The clean cell has 258 atoms and is 12.2 × 12.2 Å in the plane. It repeats 18 Å of Si and 12 Å of amorphous SiO₂, with no vacuum. In the plane the Si has r²SCAN's lattice constant (a = 5.444 Å). The film is one small, fully bonded network of about 2.3 g/cm³, which stands in for the glass. The channel's atoms with one, two and three bonds to O number 2, 6 and 2 at interface 1, and 4, 5 and 2 at interface 2. The cell is one of 48 networks that were annealed by switching bonds under a model of springs, with six H atoms on chosen sorts of site. The learned potential PET-MAD relaxed the lowest, and r²SCAN chose among eight for a low energy, a clean gap, a small field in the channel and a usual density. The cell was aged until 47 anneals and pushes with PET-MAD proposed nothing that r²SCAN put 0.01 eV lower. r²SCAN then relaxed its atoms and its period. A real interface has many local structures, and this is only one.", "method": "Plane-wave PAW DFT in our DFT code, with waves that fade out about a cutoff of 510 eV and end at 561, the one k-point (¼, ¼, ¼) and 0.01 eV of Gaussian smearing. A model of springs sketched routes for this step, with its possible partners and the sides from which they meet. A learned potential followed those, and proposed 4 routes. The meta-GGA r²SCAN took a single point at each one's top, and relaxed the ends of each, with all atoms free in a fixed lattice. It ran a climbing-image nudged elastic band of five inner images on 1 of them. The screened hybrid HSE06 then relaxed that route's ends and band again. The values in the double range-separated hybrid HISS are single points on HSE06's structures. A charge's periodic images are removed by this study's own solution of Komsa and Pasquarello's model for layered dielectrics. A band edge is the bulk's in the same functional, lined up by the potential in its layer. Every functional's start, top and end were solved with a search for lower electronic states. This is one step at one site of one model, and another mechanism can be lower. The energies have no vibrations, tunnelling or temperature.", "known_errors": "Against 10 measured activation energies of H₂'s reaction with dangling bonds and of the H's loss, with zero-point terms, HSE06 was 0.35 eV off on average (16% of their size). That missed our marks, but beat predicting no change between like cases. The others' mean misses were: HISS 0.36 eV (17%), r²SCAN 0.39 eV (18%). At the Si and Ge of a channel, its barriers counted from H₂ in the gas were on average 0.33 eV too low (21%), and its energies to free an H atom 0.48 eV too high (18%). Some of the measured barriers count from H₂ dissolved in the oxide, which could move that first error by 0.1 eV (6%) either way. Those are all in Si, SiGe, SiC or SiO₂, and no other material's, passivant's or step's energy was checked. This stack's HSE06 barrier for holes from Si into amorphous SiO₂, as a mean over its interfaces, is 0.74 eV (17%) under the median of 4 laboratories' measurements. This stack's HSE06 barrier for electrons from the valence edge of Si into amorphous SiO₂, as a mean over its interfaces, is 0.49 eV (12%) under the median of 2 laboratories' measurements. In 162 cases drawn at random, a wider search from another seed found a top over 0.1 eV lower in r²SCAN for 11, by up to 1.05 eV (65% of its barrier). In 124 cases, VASP's r²SCAN barrier on the same structures differed by 0.01 eV on average (0.9%).", "notes": ["In HSE06, HISS and r²SCAN the start has a hole in the stack's own bands, or on atoms further from the site. Its energy then may depend on this thin cell, so no barrier or reaction energy uses it."], "conventions": "The reaction energy is the end's less the start's. Each is this route's own local minimum, with the reactants or the products side by side, and their lowest form can lie well under it. Atoms keep their numbers in the clean stack, but for added ones and the site's own H, which follow those, and z runs across the layers. Each near atom is given in one periodic image, so a bond may cross the cell's edge. An IAO charge is an atom's charge in our DFT code's intrinsic atomic orbitals. This thin cell's gap is wider than the bulk's, so it can hold a carrier on atoms that it would leave in a thick layer.", "bonds_in_HSE06": {"broken": ["Si1–H259"], "formed": ["O234–H259"]}, "reverse_barrier_eV": {"HSE06": 0.41, "HISS": 0.6, "r²SCAN": 0.23}, "eV over the neutral passivated site alone and a hole at the valence edge of Si": {"top": {"HSE06": 2.36, "HISS": 2.49, "r²SCAN": 2.44}, "end": {"HSE06": 1.96, "HISS": 1.89, "r²SCAN": 2.22}}, "paths": {"HSE06": {"distance_along_it_angstrom": [0.0, 0.75, 1.44, 2.18, 2.83, 3.71, 4.46], "uncorrected_energy_eV": [0.0, 0.14, 0.7, 2.03, 1.75, 1.65, 1.58], "lengths_angstrom": {"Si1–H259": [1.48, 1.48, 1.48, 1.87, 2.46, 3.15, 3.83], "O234–H259": [3.39, 2.78, 2.14, 1.24, 0.99, 0.97, 0.97]}}, "r²SCAN": {"distance_along_it_angstrom": [0.0, 0.76, 1.44, 2.21, 2.93, 3.63, 4.38], "uncorrected_energy_eV": [0.0, 0.15, 0.73, 2.11, 1.98, 1.89, 1.83], "lengths_angstrom": {"Si1–H259": [1.48, 1.48, 1.49, 1.95, 2.55, 3.14, 3.81], "O234–H259": [3.39, 2.76, 2.09, 1.17, 0.99, 0.97, 0.97]}}}, "hydrogen's_vibrations_in_r²SCAN": {"moving_atoms_with_all_others_held": ["H259"], "harmonic_modes_per_cm": {"start": [571, 615, 2188], "top": ["872i", 887, 1211], "end": [394, 1127, 3575]}, "zero_point_energy_to_add_eV": {"barrier": {"H": -0.079, "D": -0.056}, "reverse_barrier": {"H": -0.186, "D": -0.131}, "reaction_energy": {"H": 0.107, "D": 0.075}}}, "rates": {"about": "Estimates as (kT/h) exp(−barrier/kT), with any zero-point term above, and with no entropy or tunnelling. They are for atoms that already lie as at that end, so the supply of a reactant isn't in them. A barrier under 0.15 eV has none, nor has a path with no top between its ends, or an end that is held or that lies over a dip. The isotope ratio is from the harmonic partition functions of the modes above. An error of 0.1 eV is a factor of 18 at 125 °C, and of 6 at 400 °C.", "reverse at 125 °C": {"log10_per_second": {"HSE06": 10.1, "HISS": 7.7}, "spread_in_decades": 2.4, "rate_over_that_with_D_for_every_moving_H": 5.5}, "reverse at 400 °C": {"log10_per_second": {"HSE06": 11.5, "HISS": 10.0}, "spread_in_decades": 1.5, "rate_over_that_with_D_for_every_moving_H": 2.9}}, "electrons_in_HSE06": {"gap of Si, eV": 1.13, "start": {"iao_charges": {"H259": -0.06, "Si1": 0.1, "O234": -0.91}, "hirshfeld_spins": {"Si13": 0.02, "Si34": 0.02, "Si1": 0.01, "Si12": 0.01}}, "top": {"iao_charges": {"H259": 0.24, "Si1": -0.1, "O234": -0.78}, "hirshfeld_spins": {"Si1": 0.32, "Si13": 0.12, "Si30": 0.06}, "localised orbitals over the valence edge of Si": [{"eV": -0.08, "spin": "down", "filling": 0.0, "largest_shares": {"Si1": 0.23, "Si13": 0.13, "H259": 0.07, "Si30": 0.06}}]}, "end": {"iao_charges": {"H259": 0.46, "Si1": -0.06, "O234": -0.74}, "hirshfeld_spins": {"Si1": 0.56}, "localised orbitals over the valence edge of Si": [{"eV": -0.79, "spin": "up", "filling": 1.0, "largest_shares": {"Si1": 0.22, "Si13": 0.04}}, {"eV": 0.68, "spin": "down", "filling": 0.0, "largest_shares": {"Si1": 0.41, "Si9": 0.06}}]}}, "ends_in_HSE06": {"start": [{"atom": "H259", "bonds_angstrom": {"Si1": 1.483}}, {"atom": "Si1", "bonds_angstrom": {"H259": 1.483, "Si11": 2.334, "Si13": 2.358, "Si9": 2.432}, "bond_angles_degrees": [101.5, 105.0, 110.7, 111.6, 111.9, 115.3]}, {"atom": "O234", "bonds_angstrom": {"Si3": 1.623, "Si171": 1.625}, "bond_angles_degrees": [140.3]}], "end": [{"atom": "H259", "bonds_angstrom": {"O234": 0.969}}, {"atom": "Si1", "bonds_angstrom": {"Si11": 2.322, "Si13": 2.35, "Si9": 2.438}, "bond_angles_degrees": [100.4, 105.6, 113.2]}, {"atom": "O234", "bonds_angstrom": {"H259": 0.969, "Si171": 1.758, "Si3": 1.807}, "bond_angles_degrees": [108.2, 115.3, 136.2]}]}, "near_atoms_in_HSE06_angstrom": {"start": {"H259": [-0.58, 1.66, -0.36], "O234": [0.87, -1.4, -0.62], "Si1": [-0.98, 1.43, 1.05], "Si3": [1.56, -1.56, 0.85], "Si171": [1.15, -0.69, -2.05], "Si13": [0.4, -0.05, 2.26], "O227": [1.34, 0.93, -1.89], "O233": [-0.1, -1.31, -2.93], "O257": [3.11, -1.1, 0.55], "Si9": [-3.33, 0.81, 1.21], "Si173": [2.07, 2.39, -1.72], "O178": [2.75, 2.56, -0.25], "O242": [2.5, -1.22, -2.78], "O134": [-3.01, -2.17, 1.32], "Si11": [-0.78, 3.39, 2.3], "O188": [-4.03, 0.2, -0.15], "Si30": [-1.3, -0.7, 3.75], "Si19": [-3.22, -1.09, 2.52], "O190": [0.99, 3.59, -1.95], "Si12": [1.62, -3.68, 2.0], "O235": [-3.25, -3.05, -1.15], "Si168": [-0.19, -2.64, -3.9], "O224": [-0.66, -4.05, -3.22], "O184": [-2.33, 4.8, -0.18], "Si29": [-2.64, 3.07, 3.69]}, "top, those over 0.1 Å from the start": {"H259": [0.0, 0.0, 0.0], "O234": [0.7, -0.93, -0.44], "Si1": [-0.97, 1.24, 1.01], "Si3": [1.55, -1.51, 0.95], "Si171": [1.1, -0.56, -2.05], "Si13": [0.46, -0.06, 2.45], "O227": [1.29, 1.05, -1.99], "O233": [-0.12, -1.3, -2.83], "O242": [2.46, -1.23, -2.59], "Si11": [-0.74, 3.26, 2.22], "O190": [1.0, 3.69, -1.92]}, "end, those over 0.1 Å from the start": {"H259": [-0.06, -1.87, -0.68], "Si3": [1.59, -1.59, 1.03], "O257": [3.04, -1.08, 0.47]}}, "other_routes_in_r²SCAN": ["Its end relaxed to the start's bonds, or most of the way."], "run_times": ["r²SCAN relaxation in our DFT code (258 atoms): 66 s on 16 vCPUs (AMD EPYC).", "r²SCAN single point with a search for lower states in our DFT code, 4 runs (258 atoms): 119 to 199 s each on 16 vCPUs (AMD EPYC).", "sketches of the reaction's routes from a model of springs: 3 s on 2 vCPUs (Intel Xeon).", "searches for saddles and their ends with a learned potential, and not DFT (258 atoms): 8 s on one shared H100.", "r²SCAN single point in our DFT code, 4 runs (258 atoms): 107 to 194 s each on 16 vCPUs (AMD EPYC, Intel Xeon, Intel Xeon 6975P-C, Intel Xeon Platinum 8488C).", "r²SCAN relaxation of a reaction's end in our DFT code, 8 runs (258 atoms): 123 to 509 s each on 16 vCPUs (AMD EPYC, AMD EPYC 9755, Intel Xeon).", "r²SCAN elastic band in our DFT code (258 atoms): 1,322 s on 32 vCPUs (Intel Xeon).", "HSE06 relaxation in our DFT code (258 atoms): 20 s on one H100.", "HSE06 single point with a search for lower states in our DFT code (258 atoms): 34 s on one H200.", "HSE06 relaxation of a reaction's end in our DFT code, 2 runs (258 atoms): 512 to 516 s each on 16 vCPUs (AMD EPYC, Intel Xeon).", "HSE06 elastic band in our DFT code (258 atoms): 4,983 s on 32 vCPUs (AMD EPYC).", "HSE06 single point with a search for lower states in our DFT code, 3 runs (258 atoms): 596 to 1,124 s each on 32 vCPUs (AMD EPYC, Intel Xeon).", "HISS single point with a search for lower states in our DFT code, 3 runs (258 atoms): 768 to 1,171 s each on 32 vCPUs (AMD EPYC, Intel Xeon).", "HISS single point with a search for lower states in our DFT code (258 atoms): 60 s on one H200.", "r²SCAN displacements of hydrogen in our DFT code, 3 runs (258 atoms): 547 to 681 s each on 16 vCPUs (Intel Xeon, Intel Xeon 6975P-C)."]}